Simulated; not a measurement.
{"formula": "PtCu2Au", "space_group": "P4/mmm", "property": "electric field gradients and quadrupole couplings", "method": {"name": "r²SCAN", "program": "dft", "known_error": "These runs use's own PAW data, which differ from the ground state's."}, "notes": ["The gradients are for atoms at rest. Vzz is the tensor's principal value of largest size. A coupling is the size of eQVzz/h, for the isotope's tabulated quadrupole moment Q (Stone, IAEA, INDC(NDS)-0833, 2021).", "Spin–orbit coupling is left out, which can move the gradients at and beside Pt and Au. In our tests it moved some heavy elements' by next to nothing, and Bi's in Bi₂Se₃ by over half.", "We haven't compared a gradient at Pt with measurement, so the known error doesn't cover it."], "caution": "Some of these results are doubtful; see the notes after them.", "structure": {"cell": {"a": 2.811, "c": 7.064}, "sites": [["Pt", "1a", 0, 0, 0], ["Cu", "2h", 0.5, 0.5, 0.2416], ["Au", "1b", 0, 0, 0.5]], "relaxed_in": "r²SCAN", "starting_structure": "a calculated one from the Alexandria database"}, "values": {"sites": {"Pt": {"Vzz_1e21_V_per_m2": 7.65, "asymmetry": 0.0}, "Cu": {"Vzz_1e21_V_per_m2": -0.31, "asymmetry": 0.0, "isotope": "63Cu", "quadrupole_coupling_size_MHz": 1.66, "highest_NQR_line_MHz": 0.829}, "Au": {"Vzz_1e21_V_per_m2": 7.29, "asymmetry": 0.0, "Vzz_axis": "along c", "isotope": "197Au", "quadrupole_coupling_size_MHz": 96.4, "highest_NQR_line_MHz": 48.2}}}, "ground_state": {"method": "r²SCAN", "program": "dft", "energy_above_hull_meV_per_atom": 0, "magnetic_order": "none"}, "notes_on_the_results": {"notes": ["By Löwdin's projections in the DFT code, Au's d orbitals hold 9.75 electrons, and dxy + dx²−y² − (dxz + dyz)/2 − dz² is −0.02, with z along the axis of Vzz. These counts move charge from anions to cations, so they compare only between sites with like neighbours, and to about 0.03 electron. A positive imbalance makes Vzz more positive, but uneven p orbitals, which aren't counted, often outweigh it.", "The gradient at Pt is what is left of large parts that cancel.", "The gradient at Au is less sure than the known error says. Those of linear gold(I) were 11 to 38% too small, and those of square-planar gold(III) up to 1.9 mm/s off, most of all where the measured one is near zero.", "At Pt and Cu, a coarser mesh of k-points may change the gradient by up to a quarter, or by 0.04 × 10²¹ V/m² where it is small."]}, "run_times": {"this_property": ["r²SCAN single point with electric field gradients (4 atoms, 17,248 k-points): 53 s on 4 vCPUs (Intel Xeon).", "r²SCAN single point with electric field gradients on a coarser k-mesh as a check (4 atoms, 7,056 k-points): 62 s on 4 vCPUs (Intel Xeon).", "r²SCAN single point (4 atoms, 3,888 k-points): 31 s on 4 vCPUs (AMD EPYC).", "Together these used 9.7 vCPU-minutes."]}}